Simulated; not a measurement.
{"formula": "TiSn7O16", "space_group": "Immm", "property": "point defect", "of": {"defect": "Sb on Sn's site", "site": ["Sn", "4j", 0.5, 0, 0.3757]}, "method": {"name": "r²SCAN supercell at one k-point, searched from several starting structures in PBEsol, relaxed in VASP, given its energies by single points in our DFT code, corrected for its size, and set against HSE06's band edges", "program": "VASP 6.6.1 for the supercells' structures, with our DFT code for their energies, our DFT code for the band edges and the permittivity, and pydefect 0.10.1 for the correction", "known_error": "Twenty donors' levels were 0.15 eV from measured ones on average, but the seven deeper than 0.1 eV were 0.4 off and the worst 1.4; formation energies were 0.5 eV off for Schottky and Frenkel pairs, nearly all in halides, and a like calculation of neutral oxygen vacancies was 0.8 eV off. All those tests but the oxygen vacancies' had VASP's energies for the supercells, and not our DFT code's. The cells weren't relaxed again in our DFT code, which would usually change the energies only slightly. A capture's relaxation and emission peak are more sensitive to that."}, "notes": ["Only the nearest neighbours are listed, so longer bonds may be left out. In such a compound of Ti, HSE06's gap may be too wide as well as too narrow, and the levels' depths err with it. The edges' error also passes into the formation energies of charged states, and of those with a shallow or localised carrier.", "The remaining notes are on the crystal's structure and ground state.", "The gap in r²SCAN is typically 20 to 30% too narrow, by our tests."], "structure": {"cell": {"a": 6.7, "b": 6.708, "c": 12.692}, "sites": [["Ti", "2a", 0, 0, 0], ["Sn", "2c", 0.5, 0.5, 0], ["Sn", "4i", 0, 0, 0.2474], ["Sn", "4j", 0.5, 0, 0.1236], ["Sn", "4j", 0.5, 0, 0.3757], ["O", "4e", 0.2988, 0, 0], ["O", "4f", 0.1955, 0.5, 0], ["O", "8l", 0, 0.1904, 0.1189], ["O", "8l", 0, 0.1944, 0.374], ["O", "8m", 0.3058, 0, 0.2499]], "relaxed_in": "r²SCAN", "starting_structure": "an ordered model of a disordered alloy, made by putting other elements into a structure from the Materials Project or the Crystallography Open Database and relaxing it with the learned potential PET-OMat"}, "values": {"host_band_gap_eV": 3.39, "stable_charges": [1, 0], "further_charges_may_be_stable": true, "transition_levels": [{"charges": "+1/0", "above_valence_band_eV": 2.96, "below_conduction_band_eV": 0.43, "kind": "electron localised at the defect"}], "formation_energy_with_fermi_level_at_valence_band_top_eV": {"+1": -2.79, "0": 0.17, "-1": 4.43}, "formation_energy_with_fermi_level_in_mid_gap_eV": -1.1, "growth_for_these_energies": {"favours_the_defect": "most", "chemical_potentials_from_elements_at_0_K_eV": {"Sb": -0.57, "Sn": -1.68}, "in_equilibrium_with": ["the phases into which the crystal would decompose, in its place", "solid TiO₂ from the Materials Project", "solid SbO₂ from the Materials Project"]}, "unpaired_electrons": {"+1": 0, "0": 1}, "capture_of_a_carrier": {"charge_before": 0, "captures": "hole", "zero_phonon_line_eV": 2.96, "relaxation_energy_eV": 0.69, "mean_phonon_energy_meV": 78, "huang_rhys_factor": 8.9, "classical_barrier_to_nonradiative_capture_eV": 1.86, "emission_peak_if_radiative_eV": 2.27, "emission_width_at_300_K_eV": 0.57}}, "ground_state": {"method": "r²SCAN", "program": "our DFT code", "energy_above_hull_meV_per_atom": 15, "magnetic_order": "none"}, "notes_on_the_results": {"notes": ["Charges from +1 to −1 were calculated, in a supercell of 96 atoms whose images lie 9.5 Å apart. There, at one mean-value k-point, away from Γ, VASP relaxed ten defect structures with PBEsol, and then, with r²SCAN, the best at each charge that the defect held. A relaxation stops, often at its first step in the second functional, once it is predicted to gain under 4 meV more in the first or 8 meV in the second, and that gain is counted. One that runs out of steps may have up to 50 meV left. The size correction (after Kumagai and Oba) uses a static permittivity of 13.3 to 18.1 by axis. Of three sites it is on the one that is lowest at a charge of +1, by 0.00 and 0.00 eV in PBEsol. Its other charges were started only there, and on another site its levels may differ. Of the four sites that Sn has, only three were calculated.", "Aligned by the mean electrostatic potential, HSE06's valence-band top lies 0.86 eV below r²SCAN's, and its conduction-band bottom 0.18 eV above r²SCAN's, whose gap is 2.35 eV with the supercell's settings. These values leave out spin–orbit coupling, which hardly changes the ground state's gap. Unless it is said below, a deep level stays put while those edges move, so its depth changes by that edge's shift.", "The formation energies and levels are from single points in our DFT code with r²SCAN, at the same k-point, on the structures that VASP relaxed: the perfect cell's and the defect's at charges of +1, 0 and −1, and also as the trapped electron distorts it. The elements' energies are our DFT code's too, as the chemical potentials are. The structures, the spins, the orbitals that decide which states count and the relaxation that follows a capture are VASP's. So are r²SCAN's own gap and band edges above, and the energy by which the perfect crystal traps a carrier, which therefore compares only roughly with the energies here.", "At the level (+1/0) the electron is localised on a single Ti (one with 6 O neighbours). Its energy is taken from the orbital that it fills, in the distorted cell with that orbital empty, since r²SCAN would spread it out, and moves with the conduction-band bottom from r²SCAN to HSE06. It isn't known whether the defect can turn negative, since no starting structure put a second electron into the first one's distortion.", "At a charge of +1, it has 6 O at 2.00 Å, where Sn had 6 O at 2.05 to 2.08 Å. At a charge of 0 the defect has the localised electron. 89% of its orbital is on one Ti. The Ti's 6 bonds to O, of 1.93 to 2.08 Å, lengthen by between 0.03 and 0.11 Å.", "These energies put the crystal 15 meV per atom above its competing phases of other formulas, which is within the functional's error, so it is taken as level with them, which narrows the chemical potentials' range or fixes them.", "At a charge of 0 the defect can capture a hole from the valence-band top, which frees 2.96 eV. The atoms then move, by 1.1 amu^½ Å in mass-weighted distance, and give 0.69 eV to phonons, so the emission peaks at 2.27 eV. Of that relaxation, 0.27 eV is the correction for the cell's size, mostly for the ions' polarisation beyond it. The motion and its forces are only those within the cell. By the forces that set off that motion, the phonons' mean energy is 78 meV, and so the Huang–Rhys factor is 8.9. That makes the band 0.55 eV wide at half its height in the cold, and 0.57 eV at 300 K. The two states' parabolas cross 1.9 eV up, which is the classical barrier to capture without light. Any error in HSE06's gap passes into these energies. Stiff modes rule the phonons' mean energy, so the Huang–Rhys factor is a lower bound. The hole is taken from its band's edge, though by this method it first traps itself in this crystal, by 0.30 eV, which would lower the zero-phonon line by as much. In our tests in GaN, this method's emission peaks were 0.15 to 0.9 eV too low.", "At a charge of −1 the extra electrons spread widely from each of the search's usual starting structures that settled in PBEsol, whose conduction band lies too low. So four distorted starting structures were relaxed again at a k-point where that band lies 0.15 eV higher. The lowest structure that kept those electrons localised was relaxed in r²SCAN at the usual k-point, and kept them there too.", "By this method an electron also traps itself in the perfect crystal, by 0.21 eV, so no more than the rest of its depth binds it to the defect.", "O₂ is taken as no richer than at 1000 K and 1 bar, and all else is at 0 K. With the Fermi level less than 2.79 eV above the valence-band top its energy is below zero, so it would form until it had pushed the Fermi level back."]}, "run_times": {"this_property": ["Our DFT code, r²SCAN single point, 6 runs: from 19 s (24 atoms, 32 k-points) to 4.2 min (96 atoms, 1 k-point, spin-polarised) on 4 vCPUs (Intel Xeon), summing to 9.5 min.", "Our DFT code, HSE06 single point (24 atoms, 32 k-points): 62 s on 16 vCPUs (AMD EPYC).", "Our DFT code, r²SCAN single point with band energies, 2 runs (24 atoms, 75 k-points): 23 s (bands at 4 k-points) and 46 s (bands at 14 k-points) on 4 vCPUs (Intel Xeon).", "Our DFT code, r²SCAN DFPT Γ-point phonons, permittivity and Born charges with their ground state (24 atoms, 72 k-points, further k-points of its own for the field's response): 95 s on 16 vCPUs (AMD EPYC).", "pydefect, finite-size charge corrections, 19 runs: 2 to 5 s each on 4 vCPUs, summing to 56 s.", "Its runs, timed or not, include those on the perfect crystal, and any on an element, but not those behind its hull of competing phases."]}}